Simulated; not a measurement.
{"reaction": "YF3 + NH3 → YF2(NH2) + HF", "what": "Exchange of F in yttrium trifluoride with NH3, in the gas", "ligands": {"NH2": "amido"}, "about": "Each species is calculated as one uncharged molecule in vacuum, in its lowest form found, whatever its form in a real solid, liquid or vapour. Molecules are chosen to fill series, and some have never been made.", "series": ["Exchange of F in MF3 with NH3, in the gas", "Exchange of X in YX3 with NH3, in the gas"], "method": {"program": "The DFT code, in Gaussian basis sets, with all electrons and scalar relativity (X2C).", "structures": "Shapes, conformers and spins were searched with the learned potential OrbMol-v2. The lowest few of each spin were then relaxed in PBE0-D3(BJ), which also gave the harmonic vibrations. That used x2c-TZVPPall on C and H, and the energies' basis on other atoms.", "energies": "Single points on those structures, each with a search for lower electronic states, in x2c-TZVPPall (quadruple zeta from K on) with added diffuse functions, and with no counterpoise correction. Open shells are unrestricted, and so is a singlet where that lowers it. Each species has the spin that is lowest in ωB97M-V, which is the main method. ωB97M(2) is a double hybrid.", "CCSD(T)": "On restricted Hartree–Fock orbitals, in x2c-TZVPPall, plus MP2's change on going to x2c-QZVPPall with added diffuse functions. Hf to Hg instead have cc-pwCVTZ-PP and cc-pwCVQZ-PP, with core potentials. The valence is correlated, with any shells just under it, and the rest is frozen. It isn't extrapolated to a complete basis.", "thermal_terms": "An ideal gas at 1 bar, of rigid rotors with PBE0-D3(BJ)'s unscaled harmonic vibrations. The entropy of modes under about 100 cm⁻¹ is damped by Grimme's formula. Only one conformer counts, so entropies and free energies of floppy molecules are rough. All the methods share these terms, and the spin–orbit shift.", "charges_and_bond_orders": "Intrinsic charges and spin populations come from the DFT code's own form of intrinsic atomic orbitals, and bond orders are Wiberg–Mayer indices in similar orbitals.", "spin_orbit_coupling": "Its shift is that of self-consistent two-component PBE0, in a triple-zeta basis with spin–orbit core potentials on heavy atoms. A light degenerate radical has its first-order lowering instead, and a free F, Cl or Br atom has its hydride's shift plus that lowering (an atom's from the DFT code's built-in PBE atom)."}, "check_against_measurements": "This reaction counts as unchecked, as the check had too few cases like it. On 30 measured exchange enthalpies (nearly all the mean, per ligand, of replacing all of a centre's halides, methyls or hydrides with HF or water), ωB97M-V is off by a mean of 5 kJ/mol (11%), and passes the marks that were set beforehand.", "check_of_the_search": "Of 139 random reactions that were searched again, with 2.5 times the effort and other random starts, 0 of 263 species and 2 of 32 saddles came out over 4 kJ/mol lower. The largest fall in a barrier was 41 kJ/mol (13%). The reaction enthalpies moved by a mean of 0.1 kJ/mol (0.04%). That leaves out 1 whose repeat hadn't ended.", "products_less_reactants": {"enthalpy_at_298_K_kJ_per_mol": {"ωB97M-V": 127.0, "PBE0-D3(BJ)": 123.5, "r²SCAN-D4": 129.9, "ωB97M(2)": 127.3, "CCSD(T)": 120.6}, "agreement": "The 5 values agree on its sign. They span 9 kJ/mol, or 7% of ωB97M-V's.", "its_parts_kJ_per_mol": {"ωB97M-V electronic energy": 132.1, "spin–orbit shift": 0.0, "PBE0-D3(BJ) zero-point energy": -6.1, "heating to 298 K": 1.0}, "PBE0-D3(BJ)_entropy_at_298_K_J_per_mol_K": 2, "ωB97M-V_Gibbs_energy_at_1_bar_kJ_per_mol": {"298 K": 127, "500 K": 126, "700 K": 124}, "D3(BJ)_dispersion's_part_of_PBE0's_value_kJ_per_mol": -1.9}, "barrier": {"path": "One step, in the reactant's spin, in which one molecule of the co-reactant binds to the centre, and passes a hydrogen to the leaving ligand's donor atom. No other mechanism was searched, and one may be faster. Any complex of the two reactants isn't calculated here. Where a Lewis acid meets a base such as NH3 or H2O, the barrier from their complex can be higher by 100 kJ/mol or more.", "no_result": "The learned potential OrbMol-v2 found a saddle point, but neither PBE0-D3(BJ) nor ωB97M-V gave one from it that joins these reactants and products. That doesn't show that there is none."}, "species": [{"species": "YF3", "name": "yttrium trifluoride", "formula": "F3Y", "spin": "singlet", "starts_relaxed": {"by the learned potential": 16, "by DFT, until clearly higher": 3}, "in_PBE0-D3(BJ)": {"bonds_to_the_centre": [{"ligand": "F", "count": 3, "distances_Å": {"Y–F": 1.991}, "bond_order": 0.75, "relaxed_force_constant_N_per_m": 302, "ligand's_intrinsic_charge_e": -0.58}], "angles_degrees": {"F–Y–F": [120]}, "centre's_charge_e": {"intrinsic": 1.73, "Bader": 2.34}, "dipole_moment_D": 0.0, "highest_filled_level_eV": -10.54, "orbital_gap_eV": 8.27, "zero_point_energy_kJ_per_mol": 12.4, "entropy_at_298_K_J_per_mol_K": 311, "strongest_harmonic_infrared_bands_[cm⁻¹,km/mol]": [[144, 35], [589, 480]], "atoms_Å": "Y 0.000 0.000 0.000; F 0.958 -1.165 -1.299; F 0.022 1.977 -0.232; F -0.980 -0.812 1.531"}}, {"species": "NH3", "name": "ammonia", "formula": "H3N", "smiles": "N", "spin": "singlet"}, {"species": "YF2(NH2)", "name": "amidodifluoroyttrium", "formula": "H2F2NY", "spin": "singlet", "starts_relaxed": {"by the learned potential": 24, "by DFT, until clearly higher": 3}, "in_PBE0-D3(BJ)": {"bonds_to_the_centre": [{"ligand": "F", "count": 2, "distances_Å": {"Y–F": 1.999}, "bond_order": 0.74, "relaxed_force_constant_N_per_m": 289, "ligand's_intrinsic_charge_e": -0.58}, {"ligand": "NH2", "count": 1, "distances_Å": {"Y–N": 2.132}, "bond_order": 0.99, "relaxed_force_constant_N_per_m": 249, "ligand's_intrinsic_charge_e": -0.44}], "angles_degrees": {"F–Y–F": [123], "F–Y–N": [118]}, "centre's_charge_e": {"intrinsic": 1.6, "Bader": 2.27}, "dipole_moment_D": 1.89, "highest_filled_level_eV": -7.2, "orbital_gap_eV": 5.36, "zero_point_energy_kJ_per_mol": 72.1, "entropy_at_298_K_J_per_mol_K": 332, "strongest_harmonic_infrared_bands_[cm⁻¹,km/mol]": [[139, 17], [540, 169], [576, 217], [584, 255], [1553, 34]], "atoms_Å": "Y 0.000 0.000 0.000; F 0.342 -1.854 -0.666; F 1.278 1.517 -0.254; N -1.824 0.379 1.037; H -2.130 1.261 1.428; H -2.560 -0.286 1.239"}}, {"species": "HF", "name": "hydrogen fluoride", "formula": "HF", "smiles": "F", "spin": "singlet"}], "run_times": ["search over shapes, conformers and spins, with the learned potential OrbMol-v2, 4 runs (2 to 6 atoms): 10 to 22 s each on 4 vCPUs (AMD EPYC).", "PBE0-D3(BJ) relaxations and vibrations, in the DFT code, 4 runs (2 to 6 atoms): 4 to 212 s each on 4 vCPUs (AMD EPYC).", "single points in four functionals, with PBE0's charges and bond orders, in the DFT code, 4 runs (2 to 6 atoms): 9 to 93 s each on 4 vCPUs (AMD EPYC).", "PBE0 single points without and with spin–orbit coupling, in the DFT code, 4 runs (2 to 6 atoms): 3 to 10 s each on 4 vCPUs (AMD EPYC).", "CCSD(T) in a triple-zeta basis, and MP2 in a quadruple-zeta one, in the DFT code, 2 runs (4 to 6 atoms): 21 to 24 s each on 8 vCPUs (AMD EPYC).", "CCSD(T) in a triple-zeta basis, and MP2 in a quadruple-zeta one, in the DFT code, 2 runs (2 to 4 atoms): 3 s each on 4 vCPUs (AMD EPYC).", "search for the saddle point, with the learned potential OrbMol-v2 (8 atoms): 285 s on 4 vCPUs (AMD EPYC).", "PBE0-D3(BJ) saddle search and vibrations, in the DFT code (8 atoms): 213 s on 4 vCPUs (AMD EPYC).", "ωB97M-V saddle search, relaxations and vibrations, in the DFT code (8 atoms): 322 s on 8 vCPUs (AMD EPYC)."]}